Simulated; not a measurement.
{"formula": "Sr3Pd6In2", "space_group": "Im-3m", "property": "orbital make-up of the electronic states", "method": {"name": "r²SCAN, with Löwdin's projections of the states", "program": "our DFT code", "known_error": "In our tests on 61 crystals, our DFT code and VASP agreed within 0.05 eV on a centre and 1 point on a share nine times in ten, but another choice of orbitals often changes a share by 10 to 60% of itself, and typically moves a centre by 0.1 eV, or by 0.3 for an early metal's d and 0.7 for a metal's p."}, "notes": ["Our DFT code projects the states on free atoms' orbitals, made orthogonal by Löwdin's method, and our own script averages over energy, so counts and shares are approximate.", "A shell's centre is the mean energy of the middle 80% of its filled states, over all its element's atoms, and its marks are the means around their 10% and 90% points. Its count includes its share of the bonds, so a formally empty shell has one too.", "Energies are from the Fermi level, and states are counted down to −12 eV, or −17 for In 5s and In 5p. A shell may have gaps between its marks, so its centre is a mean and needn't be a level. Weight in a distant band can pull a mark far out, and the centre too.", "Densities of states are of both spins, and are converged to about 5%, except beside narrow peaks and in dips. Those at the Fermi level are averaged over about 0.1 eV, so beside a steep edge they take in its tail.", "The rest of the states lies in shells that aren't named, such as most elements' outer s, or in no orbital, as between the atoms. Most metals' empty p shells aren't projected on, so their neighbours' counts and shares take in part of that weight.", "The empty d shell of Sr is projected on for the shares, and not for the counts.", "The d shell of Sr is wide enough to take in part of the neighbours' states, so its weight at the Fermi level can be too high.", "These states are calculated without spin–orbit coupling, which would split In 5p."], "structure": {"cell": {"a": 9.968}, "sites": [["Sr", "12e", 0.3052, 0, 0], ["Pd", "24h", 0, 0.3281, 0.3281], ["In", "8c", 0.25, 0.25, 0.25]], "relaxed_in": "r²SCAN", "starting_structure": "a calculated one from the Alexandria database"}, "values": {"filled_shells": {"Pd 4d": {"electrons_per_atom": 9.5, "centre_eV": -2.74, "lower_mark_eV": -3.9, "upper_mark_eV": -1.6}, "In 5s": {"electrons_per_atom": 1.4, "centre_eV": -5.82, "lower_mark_eV": -7.2, "upper_mark_eV": -1.1}, "In 5p": {"electrons_per_atom": 2.2, "centre_eV": -2.83, "lower_mark_eV": -4.5, "upper_mark_eV": -0.5}}, "states_at_the_fermi_level_per_eV_per_atom": 0.42, "mean_states_per_eV_per_atom_in_ranges_from_the_fermi_level": {"−1.5 to 0 eV": 0.45, "−0.3 to 0 eV": 0.39, "0 to 0.3 eV": 0.4, "0 to 1.5 eV": 0.49}, "shares_at_the_fermi_level_percent": {"Sr 4d": 30, "Pd 4d": 24, "In 5p": 22, "In 5s": 3, "the rest": 21}, "states_at_the_fermi_level_per_eV_per_atom_of_its_element": {"Sr 4d": 0.47, "Pd 4d": 0.19, "In 5s": 0.064, "In 5p": 0.51}}, "ground_state": {"method": "r²SCAN", "program": "our DFT code", "energy_above_hull_meV_per_atom": 29, "magnetic_order": "none"}, "notes_on_the_results": {"notes": ["Within 1.5 eV of the Fermi level the density of states, per eV and atom and averaged over about 0.1 eV, is highest (1.26) at the lower end of that range. Within 1.5 eV of the Fermi level it is lowest (0.26) at −0.30 eV."]}, "run_times": {"this_property": ["Our DFT code, r²SCAN single point with density of states, 2 runs (22 atoms, 5×5×5 k-mesh, 10×10×10 k-mesh for the density of states): 25 to 54 s each on 16 vCPUs.", "Of these, the runs added for the analysis of the shells (methods run: r²SCAN) used 14 vCPU-minutes.", "Of these, the runs added for the analysis of the Fermi level (methods run: r²SCAN) used 6.7 vCPU-minutes.", "A calculation may also rest on runs that weren't added for it."]}}